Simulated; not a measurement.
{"formula": "Na2UF6", "space_group": "P-3", "property": "lattice thermal conductivity", "of": {"temperature_K": 300}, "method": {"name": "the phonons' Boltzmann equation with three-phonon, four-phonon and isotope scattering but none by spins, and wave-like tunnelling between branches, on forces from r²SCAN+U", "program": "The DFT code, phono3py 4.13 and FourPhonon 1.3, with our own scripts for the force constants", "known_error": "In our tests near 300 K, some in PBEsol, crystals that were too anharmonic for this method or had imaginary modes came out at 0.3 to 4 times the measured value."}, "notes": ["The forces are those of the antiferromagnetic state that was calculated, at 0 K. Heat that the spins carry is left out, and so is their scattering of phonons. That scattering would lower the lattice's part, above all where the spins are disordered. In our test at 300 K, MnF₂, MnO and MnTe, and NiO and Fe₂O₃ with a U, came out at 0.7 to 1.4 times their measured conductivities, but Cr₂O₃ at 3.4 times.", "An element's sites are numbered in the order in which the structure lists them.", "Wavevectors q are in the reciprocal axes of the conventional cell.", "The vibrations are calculated without spin–orbit coupling, which can shift them with such heavy atoms.", "The remaining notes are on the crystal's structure and ground state.", "The ground state's moments on uranium are the spins alone, without the orbital moments that spin–orbit coupling brings. The real moments on uranium, and their order, may be quite different, or they may vanish.", "In our tests on UO₂, CeO₂ and CeF₃, the gap in r²SCAN+U was about 1 to 3 eV too narrow (against the measured gaps in Chen and Kaltsoyannis, J. Phys. Chem. C 126, 11426, 2022; Lukens et al., Chemical Science, 2023; and Itoh et al., Journal of Luminescence, 2009).", "With spin–orbit coupling a gap in r²SCAN+U is usually too narrow, so it needn't be nearer the real one than the gap without.", "r²SCAN+U can choose the wrong magnetic order, or give one to a crystal that really has none."], "caution": "Some of these results are doubtful; see the notes after them.", "structure": {"cell": {"a": 6.085, "c": 7.165}, "sites": [["Na", "1a", 0, 0, 0], ["Na", "1b", 0, 0, 0.5], ["Na", "2d", "1/3", "2/3", 0.1255], ["U", "2d", "1/3", "2/3", 0.6428], ["F", "6g", 0.0841, 0.3917, 0.393], ["F", "6g", 0.0925, 0.384, 0.8559]], "relaxed_in": "r²SCAN+U (U = 1 eV on uranium)", "starting_structure": "a measured one from the Crystallography Open Database"}, "values": {"conductivity_W_per_m_K": null}, "ground_state": {"method": "r²SCAN+U", "program": "dft", "energy_above_hull_meV_per_atom": 0, "magnetic_order": "antiferromagnetic", "kind_of_order_is_decided_in_this_method": false}, "notes_on_the_results": {"notes": ["The conductivity isn't settled, since at 300 K the calculated widths of its phonons are on average 9.3% of their frequencies, and we trust this perturbation theory only up to 8%. The fitted force constants give no imaginary phonon.", "The solution itself came to 0.97 W/(m K), as a mean over directions. That and the figures below may be far off, and count as no values. In our tests, crystals that were too anharmonic mostly came out at 0.4 to 0.9 times their measured conductivities, but CuI at 4 times. The force constants were fitted to the forces in 78 randomly displaced supercells, with Born charges found by perturbation theory with PBEsol+U, on the crystal as relaxed in that, with a U of 4 eV on uranium.", "By direction, the solution came to 1.00 W/(m K) in the plane of a and b, and 0.91 along c.", "The heat capacity is 2.88 MJ/(m³ K). In displacements as large as classical thermal motion's, the cubic forces are 18% of the harmonic ones. The strongest bonds set that figure, which says little of a loosely held atom. Over all the modes, most of which carry little heat, the phonons' widths are on average 9.3% of their frequencies. Four-phonon collisions make 16% of the scattering of those that carry the heat.", "Half of the heat is carried by phonons below 44 cm⁻¹, and nine tenths below 199, in a spectrum that reaches 511. Half is carried by free paths of over 6.4 nm, in modes that hold 0.51% of the heat capacity. Half is carried by phonons that are faster than 2.1 km/s, and half by those that live longer than 2.8 ps. These medians follow whichever modes still carry the heat, so more scattering can raise them.", "By frequency, in steps of 50 cm⁻¹ from zero, the shares of the heat are 62, 20, 6, 2, 3, 2 and 2%, with 4% above 350. By branch, counted from the lowest at each wavevector, the first 6 carry 23, 25, 27, 5, 2 and 2%, and the other 48 together 16%.", "These are the 8 modes with the largest shares of the heat on this mesh of 343 wavevectors, each with its number of equivalent wavevectors, its frequency, speed and lifetime, and their joint share: branch 3 at q = (1/7, 0, 0), ×6, 38 cm⁻¹, 3.9 km/s, 4.7 ps, 8.2%; branch 1 at q = (1/7, 0, 0), ×6, 21 cm⁻¹, 2.2 km/s, 9.2 ps, 5.2%; branch 3 at q = (0, 0, 1/7), ×2, 26 cm⁻¹, 3.9 km/s, 11 ps, 4.7%; branch 2 at q = (1/7, 0, 0), ×6, 23 cm⁻¹, 2.5 km/s, 6.1 ps, 4.4%; branch 1 at q = (1/7, 0, 1/7), ×6, 25 cm⁻¹, 2.1 km/s, 8.9 ps, 3.6%; branch 3 at q = (0, 1/7, 1/7), ×6, 45 cm⁻¹, 3.5 km/s, 3.2 ps, 3.5%; branch 3 at q = (1/7, 0, 1/7), ×6, 47 cm⁻¹, 3.6 km/s, 2.8 ps, 3.2%; branch 1 at q = (0, 1/7, 1/7), ×6, 25 cm⁻¹, 2.1 km/s, 6.1 ps, 2.6%. The modes nearest Γ also stand for the longer waves that the mesh misses, so their shares, and those of the lowest frequencies, depend on the mesh. The four-phonon rates are sampled at random, so the lifetime and share of a mode that is scattered mostly that way can be far off.", "It would be 12% higher without four-phonon scattering, the same with one isotope of each element, and the same by relaxation times, which treat every collision as resisting the flow. Tunnelling between modes gives 44% of it, or 0.43 W/(m K), which is left out of the shares of the heat above. Our own correction for the longest sound waves, which phono3py's mesh samples poorly, gives 10% of the conductivity. In grains of 100 nm, whose walls scatter every phonon, it is 0.91 W/(m K), or 94% as much. That includes 0.43 W/(m K) of tunnelling, which was calculated again with the walls' scattering added to the modes' widths. Of the heat in those grains, tunnelling aside, half is carried below 45 cm⁻¹ and nine tenths below 218, and the lowest three branches carry 72%. With tunnelling, the conductivity within such a grain is 0.95 W/(m K) along a, 0.95 along b and 0.84 along c. Tunnelling isn't calculated again for the mean values without four-phonon scattering and with one isotope of each element, but is held at 0.43 W/(m K).", "By the fitted force constants, the lowest optical mode at Γ is 46 cm⁻¹, moving the atoms mostly along c, with 77% of its kinetic energy on Na (64% on Na2 and 12% on Na1) and 20% on F (13% on F2); and the lowest mode of the waves that double the cell, at M, is 33 cm⁻¹, moving the atoms mostly along c, with 73% of its kinetic energy on Na (62% on Na2) and 22% on F (14% on F1). Under 40 cm⁻¹ the fit can be off by tens of cm⁻¹, and can hide a weak instability. A mode can be low because its atoms are heavy, so these shares needn't show which atom is held most loosely.", "At 300 K its phonons are strongly damped. Heat then also shifts their frequencies, which is left out, and can change the value by a third or more.", "A separate calculation of its harmonic spectrum, by frozen waves, found no imaginary mode at its own wavevectors.", "The remaining notes are on the crystal's structure and ground state.", "The crystal's relaxation began in space group P3 with 18 atoms in the primitive cell, and ended within 0.03 Å of the higher symmetry of space group P-3.", "The magnetic order is undecided, since the lowest states are too close to rank with confidence.", "The gap depends on the order: in r²SCAN+U and on the same k-points, another state, with a net moment of 2.0 μB per formula unit, has a gap that is 0.14 eV narrower."]}, "run_times": {"this_property": ["Drawing of randomly displaced supercells: 2 s on 4 vCPUs (AMD EPYC).", "r²SCAN+U single point, 82 runs (spin-polarised): from 52 s (54 atoms, 4 k-points) to 6.6 min (90 atoms, 2×2×2 k-mesh) on 16 vCPUs, summing to 3.2 h.", "PBEsol+U single point, 4 runs (18 atoms, spin-polarised): from 11 s (3×3×3 k-mesh, light settings) to 33 s (4×4×4 k-mesh) on 4 vCPUs (AMD EPYC), summing to 79 s.", "PBEsol+U single point (18 atoms, 180 k-points, spin-polarised): 25 s on 16 vCPUs (AMD EPYC).", "PBEsol+U search for the lowest filling of the orbitals, 2 runs (18 atoms, 12 k-points, spin-polarised, light settings): 10 to 27 s each on 4 vCPUs (AMD EPYC).", "PBEsol+U relaxation (18 atoms, 4×4×4 k-mesh, spin-polarised, 5 steps): 30 s on 16 vCPUs (AMD EPYC).", "PBEsol+U single point with band energies, 2 runs (18 atoms, 180 k-points, spin-polarised): 25 s (bands at 43 k-points) and 31 s (bands at 76 k-points) on 16 vCPUs (AMD EPYC).", "PBEsol+U DFPT permittivity and Born charges with their ground state (18 atoms, 4×4×4 k-mesh, spin-polarised): 2.9 min on 16 vCPUs (AMD EPYC).", "phono3py and FourPhonon, phonon Boltzmann transport with three-phonon scattering and randomly sampled four-phonon processes, after a fit of force constants to given forces (18 atoms, 343 three-phonon q-points): 3.4 min on 16 vCPUs (AMD EPYC).", "Together these used 54 vCPU-hours."]}}